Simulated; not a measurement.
{"formula": "Rb4Pm3HoS8", "space_group": "R-3m", "property": "effective masses", "method": {"name": "r²SCAN+rVV10 without spin–orbit coupling or phonons, as the bare bands' conductivity masses, averaged over each edge's carriers at 300 K", "program": "Our DFT code and BoltzTraP2 26.3.1", "known_error": "We have no test with 4f electrons in the core, and in our tests against HSE06 with spin–orbit coupling, r²SCAN's mean masses were 8% off for the electrons of 12 semiconductors and 13% off for the holes of nine, which were mostly too light."}, "notes": ["A carrier's mass is the harmonic mean over directions.", "The distance to the next band is the least at one k-point, among the states within 0.1 eV of the edge.", "Real 4f levels, which are left out, can lie within the gap, and then take the place of a band edge.", "Spin–orbit coupling splits a degenerate valence top, and can make the holes' density-of-states mass lighter.", "The calculated cell is nearly 4 copies of a smaller one. That folds the bands, so the next band can be the same one, brought from another wavevector.", "The remaining notes are on the crystal's structure and ground state.", "Pm and Ho are calculated as trivalent, with their 4f electrons held in the core, so those moments and levels are left out. Their PAW files are pslibrary's, regenerated with an added f projector that was set by agreement with VASP.", "The gap in r²SCAN+rVV10 is usually too narrow, but the 4f levels that are left out, above all Pr's and Tb's, can really lie inside a wide gap, and make the real one narrower still."], "values": {"electron_mass_mₑ": 0.63, "electron_masses_by_direction_mₑ": {"in the ab plane": 0.57, "along c": 0.77}, "electron_density_of_states_mass_mₑ": 0.88, "effective_density_of_conduction_states_at_300_K_per_cm3": 2.1e+19, "distance_to_the_next_conduction_band_eV": 0.02, "hole_mass_mₑ": 0.9, "hole_masses_by_direction_mₑ": {"in the ab plane": 0.65, "along c": 4.0}, "hole_density_of_states_mass_mₑ": 1.8, "effective_density_of_valence_states_at_300_K_per_cm3": 6e+19, "distance_to_the_next_valence_band_eV": 0.0}, "structure": {"cell": {"a": 8.251, "c": 22.865}, "sites": [["Rb", "3a", 0, 0, 0], ["Rb", "9e", 0.5, 0, 0], ["Pm", "9d", 0.5, 0, 0.5], ["Ho", "3b", 0, 0, 0.5], ["S", "6c", 0, 0, 0.2333], ["S", "18h", 0.1629, 0.8371, 0.5655]], "relaxed_in": "r²SCAN+rVV10", "starting_structure": "a calculated one from the Alexandria database"}, "ground_state": {"method": "r²SCAN+rVV10", "program": "our DFT code", "energy_above_hull_meV_per_atom": 4, "magnetic_order_without_4f_moments": "none"}, "notes_on_the_results": {"notes": ["Two bands meet at the valence top, to within 5 meV."]}, "run_times": {"this_property": ["Our DFT code, r²SCAN+rVV10 single point with band energies, 6 runs (16 atoms, 25 k-points): from 7 s (bands at 19 k-points) to 48 s (bands at 224 k-points) on 16 vCPUs, summing to 2.4 min.", "BoltzTraP2, band interpolation and Boltzmann transport (16 atoms, 9 bands, 455 irreducible k-points): 11 s on 4 vCPUs (Intel Xeon).", "Together these used 39 vCPU-minutes."]}}